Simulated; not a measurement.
{"formula": "CaYCo4", "space_group": "F-43m", "property": "Bader charges", "method": {"name": "r²SCAN, with Bader's analysis of the density", "program": "our DFT code", "known_error": "In our tests on over 100 crystals, our DFT code's and VASP's mean charges of an element differed by 0.01 e in the median, and by about 0.3 e at most, in perchlorates, where our DFT code's match a calculation with all the electrons."}, "notes": ["A Bader charge is not an oxidation state: in a salt it's usually smaller, and in an alloy it also counts how the atoms share the space.", "Our own script averages the atoms' charges, and gives any maximum of the density on a bond between two like atoms of a non-metal or metalloid to those atoms.", "Electrons between the atoms, as in an electride, count as an atom's unless the density has a maximum there.", "The remaining notes are on the crystal's structure and ground state.", "r²SCAN puts the magnetic metals Cr, Fe and Co too low in energy beside many of their compounds, so one that has been made can seem unstable, most of all where that element is among its competing phases.", "r²SCAN can give a metal moments that are too large, or that the real one lacks, and can choose the wrong order."], "structure": {"cell": {"a": 7.189}, "sites": [["Ca", "4a", 0, 0, 0], ["Y", "4c", 0.25, 0.25, 0.25], ["Co", "16e", 0.6243, 0.6243, 0.6243]], "relaxed_in": "r²SCAN", "starting_structure": "a calculated one from the Alexandria database"}, "values": {"mean_charges_e": {"Ca": 1.21, "Y": 1.48, "Co": -0.67}, "mean_basin_volumes_Å3": {"Ca": 12.1, "Y": 15.0, "Co": 16.5}}, "ground_state": {"method": "r²SCAN", "program": "our DFT code", "energy_above_hull_meV_per_atom": 141, "magnetic_order": "ferromagnetic"}, "notes_on_the_results": {"notes": ["The remaining notes are on the crystal's structure and ground state.", "The search of magnetic orders also led to another form, with space group R3m and 15.53 Å³ per atom, which is 4 meV per atom lower."]}, "run_times": {"this_property": ["Our DFT code, r²SCAN single point with Bader charges (6 atoms, 1,024 k-points, spin-polarised): 54 s on 4 vCPUs (Intel Xeon)."]}}